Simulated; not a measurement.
{"formula": "Pr3Ni4Ge4", "space_group": "Immm", "property": "electric field gradients and quadrupole couplings", "method": {"name": "r²SCAN", "program": "our DFT code", "known_error": "In our tests on 74 crystals, 83 quadrupole couplings of various elements lay typically 10% from the measured ones, and within 25% four times in five, though small ones can be far off."}, "notes": ["The gradients are for atoms at rest. Vzz is the tensor's principal value of largest size. A coupling is the size of eQVzz/h, for the isotope's tabulated quadrupole moment Q (Stone, IAEA, INDC(NDS)-0833, 2021). A site's number counts its element's sites in the structure's order.", "In our tests on five metals of lanthanides with 4f in the core, each relaxed in both codes, our DFT code's and VASP's gradients at atoms other than the lanthanide and Pt differed by up to a quarter, and small ones and their asymmetries by more.", "Any hyperfine field from the 4f moments of Pr is left out.", "The remaining notes are on the crystal's structure and ground state.", "Pr is calculated as trivalent, with its 4f electrons held in the core, so their moment and levels are left out. Its PAW file is pslibrary's, regenerated with an added f projector that was set by agreement with VASP."], "caution": "Some of these results are doubtful; see the notes after them.", "values": {"sites": {"Pr1": {"Vzz_1e21_V_per_m2": null}, "Pr2": {"Vzz_1e21_V_per_m2": null}, "Ni1": {"Vzz_1e21_V_per_m2": 0.5, "asymmetry": 0.5, "isotope": "61Ni", "quadrupole_coupling_size_MHz": 1.97, "highest_NQR_line_MHz": 1.02}, "Ni2": {"Vzz_1e21_V_per_m2": 3.9, "asymmetry": 0.79, "isotope": "61Ni", "quadrupole_coupling_size_MHz": 15.3, "highest_NQR_line_MHz": 8.39}, "Ge1": {"Vzz_1e21_V_per_m2": 8.31, "asymmetry": 0.63, "Vzz_axis": "along c (towards a neighbouring Ge)", "isotope": "73Ge", "quadrupole_coupling_size_MHz": 39.4, "highest_NQR_line_MHz": 6.35}, "Ge2": {"Vzz_1e21_V_per_m2": 1.24, "asymmetry": 0.36, "Vzz_axis": "along a", "isotope": "73Ge", "quadrupole_coupling_size_MHz": 5.86, "highest_NQR_line_MHz": 0.966}}}, "structure": {"cell": {"a": 4.162, "b": 4.184, "c": 23.764}, "sites": [["Pr", "2a", 0, 0, 0], ["Pr", "4j", 0.5, 0, 0.1506], ["Ni", "4i", 0, 0, 0.2484], ["Ni", "4j", 0.5, 0, 0.4006], ["Ge", "4i", 0, 0, 0.4461], ["Ge", "4j", 0.5, 0, 0.3004]], "relaxed_in": "r²SCAN", "starting_structure": "a calculated one from the Materials Project"}, "ground_state": {"method": "r²SCAN", "program": "our DFT code", "energy_above_hull_meV_per_atom": 0, "magnetic_order_without_4f_moments": "none"}, "notes_on_the_results": {"notes": ["In 10²¹ V/m², Vzz comes out as −2.32 (asymmetry 0.45) at Pr1 and −4.08 (asymmetry 0.44) at Pr2. That isn't given as a value, since the 4f electrons are frozen as a round shell, which leaves out their own gradient.", "At Ge2, a coarser mesh of k-points changes the gradient by 8%.", "By Löwdin's projections, Ge1's p orbital along the axis of Vzz holds 0.92 electrons, and the two across it 1.14 each on average; Ge2's p orbital along the axis of Vzz holds 1.07 electrons, and the two across it 1.09 each on average. These counts move charge from anions to cations, so they compare only between sites with like neighbours, and to about 0.03 electron. In our tests such counts followed large changes of a gradient, but not always those of about 10%.", "The gradient at Ni1 and Ni2 is less sure than the known error says. In our repeats of gradients over 0.3 × 10²¹ V/m² that passed our other checks, our DFT code's and VASP's sizes differed by over a quarter at 17 of 48 sites of Ni and 12 of 44 of Ir, against 4% of all others.", "At Ni1 and Ni2, a coarser mesh of k-points may change the gradient by up to a quarter, or by 0.04 × 10²¹ V/m² where it is small.", "The remaining notes are on the crystal's structure and ground state.", "Learned potentials relaxed some other structures of this formula and put them higher, and DFT didn't calculate them, so one may still be lower."]}, "run_times": {"this_property": ["Our DFT code, r²SCAN single point with electric field gradients, 2 runs (11 atoms): 16 s (480 k-points) and 26 s (880 k-points) on 16 vCPUs (AMD EPYC).", "Our DFT code, r²SCAN single point (11 atoms, 480 k-points): 23 s on 16 vCPUs (AMD EPYC).", "Together these used 17 vCPU-minutes."]}}